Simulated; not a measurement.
{"material": "amorphous SiO₂/largely crystalline HfO₂ with an oxide layer of 50% Nb and 50% Tm", "family": "dipole layers between amorphous silica and largely crystalline hafnia", "design": {"dopant": "Tm", "codopant": "Nb", "share": 50}, "added_cations_1e14_per_cm2": {"Nb": 3.63, "Tm": 3.63}, "method": "Learned potentials made this structure. NEP89 quenched the two films, and PET-MAD relaxed them, and then, with every mass set to 25 u, melted the middle of the stack at 5000 K, held it at 3200 K for 4.5 ps, cooled it to 1400 K in 9 ps and then to 100 K, and relaxed it. r²SCAN in our DFT code at 500 eV (PAW, Γ point, dipole correction) then relaxed it for up to 12 steps, towards 0.12 eV/Å. Atoms tagged 0 stayed where the potentials put them, and those tagged 2 moved as one body. The undoped stacks' and crystalline oxides' values were calculated beforehand in our DFT code, with the same PAW files. A threshold shift is the vacuum step of a blank, which is the same stack with a layer of HfO₂, less this stack's. The learned potential is poor for open 4f shells, so it melted Lu in place of Tm, and only the DFT relaxation tells the two apart. There Tm is trivalent, with its 4f electrons held in the core, so their levels are left out of the gap.", "check_against_measurements": "This method missed its check: for six elements, differences between mean shifts were 0.32 V off, where 0.25 was allowed and predicting no change gives 0.44. That supports a large change's direction, and not its size. The other quantities are unchecked. No measured shift was compared for Nb. No measured shift was compared for Tm.", "limits": "There is no silicon channel, gate metal or fixed charge, and the layer was put at the interface by hand. The potentials have no explicit long-range electrostatics. PET-MAD's energies favour large dipoles more than r²SCAN's do, so it probably exaggerates differences between layers. The slab's free faces can set its gap. The melt's height is fixed by an assumed volume for each oxide, which the added thickness mostly repeats.", "note": "This is one small glass. Its step scatters from glass to glass by 0.6 to 1.2 V, depending on the layer, so only the mean of many is a prediction. A state's shares are as our DFT code divides it among the atoms, and another division would give other shares.", "caution": "Some of these results are doubtful; see the notes after them.", "zero_of_the_shifts": "The blank only adds HfO₂ to HfO₂, which should shift nothing, yet its vacuum step lies 0.26 ± 0.05 V from that of the stack with no layer, for an unknown cause. So the zero of these shifts is unsure by about that much, and those from the blank were mostly more negative than the measured ones. This layer's mean shift is negative from the blank and positive from the stack with no layer, so the calculation doesn't show which way it moves a threshold.", "threshold_shift_of_all_cells_V": {"mean": -0.153, "standard_error": 0.073, "cells": 128, "mean_from_the_stack_with_no_layer": 0.112}, "r2SCAN": {"vacuum_step_hafnia_less_silica_eV": -2.127, "slab_gap_eV": 2.709, "highest_filled_state_shares": {"Si": 0.03, "O": 0.95, "Hf": 0.0, "Tm": 0.01, "Nb": 0.0}, "lowest_empty_state_shares": {"Si": 0.01, "O": 0.3, "Hf": 0.02, "Tm": 0.01, "Nb": 0.66}, "threshold_shift_V": 0.648, "largest_force_left_eV_per_angstrom": 0.082, "dopants": {"Nb": {"effective_coordination_number": 4.54, "oxygen_bond_angstrom": 1.916, "share_of_its_oxygens_on_Si": 0.28, "share_of_its_oxygens_on_Hf": 0.56}, "Tm": {"effective_coordination_number": 5.15, "oxygen_bond_angstrom": 2.207, "share_of_its_oxygens_on_Si": 0.59, "share_of_its_oxygens_on_Hf": 0.32}}, "Si_O_Si_bridges": 41, "oxygens_on_one_Si": 14, "O_O_bonds": 0}, "structure_from_the_learned_potentials": {"cell_angstrom": [10.5, 10.5, 29.0], "elements": "Si O Si O O O O O O Si O O Si O O O Si O O O Si O O O Si O O O O O Si O Si Si Si Si Si Si O O O O O Si Si O O O Si O O Si O Si Si O O Si O Si O O O O Si O O O O O Si O O Hf O O O O O O O O Hf Hf O Hf O O Hf O O O O O O O O O Hf Hf Hf Hf Hf Hf Hf O Hf O O O O O Hf Hf Hf Hf O O O Hf O O O Hf O O O Hf O O O O O Hf Hf O O O O Hf O Hf O O O O O O Tm Nb O O O O Tm O O O Tm O Nb Nb Nb Tm O O O O", "tags": "001010011000010001111111000001010000111000110110110101100110010001101110211221221112112121212112221212111221111211212211222211222212122112121221111111111111111111111111", "positions_angstrom": [[4.132, 8.754, 5.708], [2.688, 8.373, 5.007], [8.167, 6.077, 10.662], [7.721, 10.191, 6.07], [6.439, 6.292, 14.611], [3.812, 10.216, 6.316], [1.936, 1.716, 5.827], [4.004, 1.117, 10.364], [4.157, 7.167, 12.222], [5.612, 3.394, 6.42], [0.353, 2.418, 7.917], [10.269, 0.332, 6.423], [8.254, 7.881, 8.244], [9.518, 2.716, 10.107], [8.756, 3.938, 7.679], [3.432, 5.638, 8.127], [9.342, 2.672, 8.51], [1.563, 1.986, 10.338], [1.755, 6.424, 12.147], [5.424, 3.559, 10.612], [3.247, 5.964, 12.868], [5.596, 5.937, 9.408], [9.488, 0.449, 14.562], [1.302, 6.232, 9.619], [0.407, 1.832, 6.378], [3.043, 1.366, 8.096], [9.001, 9.326, 8.227], [4.945, 4.82, 5.997], [0.233, 7.231, 5.328], [9.703, 6.131, 11.149], [9.237, 6.753, 5.766], [3.444, 7.78, 9.713], [8.638, 3.799, 6.052], [2.546, 6.866, 8.752], [3.883, 5.871, 6.572], [1.753, 7.31, 5.854], [0.775, 5.699, 11.05], [4.62, 0.537, 11.727], [1.958, 9.991, 9.98], [9.83, 2.774, 5.551], [2.514, 5.866, 5.676], [5.71, 3.415, 8.024], [10.367, 2.012, 12.52], [0.325, 2.641, 11.1], [7.04, 8.724, 5.85], [5.008, 1.91, 12.546], [7.307, 6.693, 11.947], [8.46, 1.379, 8.032], [6.047, 4.413, 9.394], [7.653, 4.709, 9.98], [4.424, 7.41, 6.596], [6.404, 4.587, 14.679], [5.634, 8.903, 5.046], [4.966, 3.503, 12.152], [0.004, 1.589, 14.104], [9.16, 6.843, 7.389], [8.917, 5.226, 5.339], [2.579, 0.923, 9.622], [7.896, 7.408, 9.72], [3.354, 1.25, 6.528], [6.888, 8.104, 7.372], [7.9, 3.954, 14.796], [7.098, 3.296, 5.755], [4.581, 2.198, 6.016], [8.854, 0.055, 7.182], [0.815, 4.153, 11.375], [5.486, 9.734, 11.359], [1.863, 7.658, 7.473], [6.011, 4.185, 13.171], [3.626, 4.449, 12.324], [2.361, 10.281, 13.984], [8.114, 7.74, 5.104], [9.147, 1.48, 23.939], [6.844, 1.59, 18.381], [5.255, 5.048, 20.081], [6.338, 1.477, 23.989], [9.148, 4.982, 23.937], [5.41, 9.312, 18.817], [1.408, 3.229, 22.178], [3.904, 8.478, 23.94], [3.022, 8.468, 20.213], [2.772, 4.907, 20.29], [1.566, 8.68, 18.408], [10.442, 10.227, 23.566], [0.126, 5.234, 16.838], [4.214, 3.265, 19.8], [3.898, 1.485, 23.935], [2.935, 10.476, 18.248], [7.776, 1.479, 22.466], [5.715, 3.33, 18.35], [3.94, 6.728, 21.98], [3.364, 5.532, 17.869], [9.154, 8.48, 23.94], [3.324, 8.073, 17.498], [1.486, 9.073, 13.438], [3.896, 4.982, 23.941], [6.337, 4.978, 23.991], [3.933, 3.236, 21.98], [6.865, 4.957, 18.688], [5.192, 6.729, 23.566], [7.185, 8.349, 18.423], [2.527, 4.98, 22.464], [9.455, 3.177, 19.916], [10.005, 6.744, 20.085], [3.898, 6.515, 19.557], [6.658, 3.229, 22.177], [10.445, 6.729, 23.562], [5.384, 4.462, 15.878], [5.315, 1.414, 19.814], [8.017, 1.483, 20.235], [0.178, 8.658, 20.088], [9.184, 3.228, 21.983], [1.513, 4.736, 18.352], [1.479, 1.485, 18.756], [7.775, 4.979, 22.466], [4.108, 10.301, 19.946], [9.187, 10.227, 21.982], [1.089, 4.98, 23.988], [8.195, 3.274, 18.359], [9.395, 10.277, 19.835], [1.088, 1.478, 23.993], [6.345, 8.48, 23.992], [6.662, 10.228, 22.174], [5.188, 3.229, 23.564], [9.296, 6.874, 14.574], [0.336, 10.373, 18.253], [6.663, 6.73, 22.18], [5.195, 10.227, 23.564], [1.412, 10.229, 22.178], [3.938, 10.226, 21.983], [7.989, 8.61, 20.294], [9.188, 6.73, 21.98], [1.568, 1.154, 14.294], [2.531, 8.48, 22.466], [2.524, 1.48, 22.467], [2.785, 1.455, 20.375], [5.868, 6.745, 18.368], [1.414, 6.731, 22.172], [8.831, 6.932, 18.519], [10.438, 3.228, 23.566], [10.294, 2.879, 15.139], [7.78, 8.479, 22.467], [1.095, 8.478, 23.989], [0.154, 4.803, 19.969], [7.332, 9.077, 13.958], [8.072, 5.256, 16.888], [8.077, 8.255, 16.54], [8.04, 10.288, 18.225], [5.402, 7.676, 10.588], [7.687, 7.355, 13.756], [3.214, 6.088, 14.448], [3.294, 10.061, 15.316], [0.093, 1.474, 20.247], [2.77, 3.052, 18.367], [7.935, 10.306, 15.727], [0.214, 2.97, 18.127], [5.792, 0.504, 16.866], [3.397, 10.41, 12.673], [4.372, 6.355, 16.134], [8.004, 1.882, 16.474], [4.417, 9.635, 16.769], [8.949, 3.502, 16.334], [9.519, 6.819, 16.535], [2.421, 8.676, 11.561], [1.334, 6.729, 19.017], [8.055, 4.93, 20.33], [5.439, 8.356, 16.058], [0.386, 7.985, 16.864]]}, "structure_after_r2SCAN": {"cell_angstrom": [10.5, 10.5, 29.0], "elements": "Si O Si O O O O O O Si O O Si O O O Si O O O Si O O O Si O O O O O Si O Si Si Si Si Si Si O O O O O Si Si O O O Si O O Si O Si Si O O Si O Si O O O O Si O O O O O Si O O Hf O O O O O O O O Hf Hf O Hf O O Hf O O O O O O O O O Hf Hf Hf Hf Hf Hf Hf O Hf O O O O O Hf Hf Hf Hf O O O Hf O O O Hf O O O Hf O O O O O Hf Hf O O O O Hf O Hf O O O O O O Tm Nb O O O O Tm O O O Tm O Nb Nb Nb Tm O O O O", "tags": "001010011000010001111111000001010000111000110110110101100110010001101110211221221112112121212112221212111221111211212211222211222212122112121221111111111111111111111111", "positions_angstrom": [[4.132, 8.754, 5.708], [2.688, 8.373, 5.007], [8.129, 5.959, 10.605], [7.721, 10.191, 6.07], [6.509, 5.984, 14.528], [3.812, 10.216, 6.316], [1.936, 1.716, 5.827], [4.047, 0.751, 10.235], [4.05, 7.056, 12.163], [5.612, 3.394, 6.42], [0.353, 2.418, 7.917], [10.269, 0.332, 6.423], [8.254, 7.881, 8.244], [9.556, 2.654, 10.1], [8.756, 3.938, 7.679], [3.432, 5.638, 8.127], [9.342, 2.672, 8.51], [1.68, 1.915, 10.328], [1.661, 6.281, 12.218], [5.296, 3.418, 10.513], [3.191, 5.846, 12.84], [5.589, 5.876, 9.47], [9.642, 0.234, 14.411], [1.32, 6.313, 9.698], [0.407, 1.832, 6.378], [3.043, 1.366, 8.096], [9.001, 9.326, 8.227], [4.945, 4.82, 5.997], [0.233, 7.231, 5.328], [9.671, 5.986, 11.091], [9.237, 6.753, 5.766], [3.473, 7.8, 9.672], [8.638, 3.799, 6.052], [2.546, 6.866, 8.752], [3.883, 5.871, 6.572], [1.753, 7.31, 5.854], [0.748, 5.603, 11.048], [4.632, 0.343, 11.666], [1.81, 9.914, 9.866], [9.83, 2.774, 5.551], [2.514, 5.866, 5.676], [5.71, 3.415, 8.024], [10.467, 1.852, 12.422], [0.398, 2.54, 11.03], [7.04, 8.724, 5.85], [4.838, 1.768, 12.463], [7.296, 6.521, 11.923], [8.46, 1.379, 8.032], [6.001, 4.342, 9.398], [7.608, 4.574, 9.968], [4.424, 7.41, 6.596], [6.456, 4.28, 14.482], [5.634, 8.903, 5.046], [4.871, 3.352, 12.055], [0.142, 1.394, 13.972], [9.16, 6.843, 7.389], [8.917, 5.226, 5.339], [2.576, 0.792, 9.562], [7.912, 7.328, 9.704], [3.354, 1.25, 6.528], [6.888, 8.104, 7.372], [7.953, 3.639, 14.556], [7.098, 3.296, 5.755], [4.581, 2.198, 6.016], [8.854, 0.055, 7.182], [0.87, 4.057, 11.284], [5.667, 9.649, 11.449], [1.863, 7.658, 7.473], [6.042, 3.98, 12.966], [3.578, 4.334, 12.298], [2.407, 10.059, 13.867], [8.114, 7.74, 5.104], [9.335, 1.132, 23.695], [7.003, 1.263, 18.162], [5.435, 4.716, 19.862], [6.526, 1.13, 23.745], [9.336, 4.634, 23.692], [5.599, 8.99, 18.587], [1.596, 2.881, 21.933], [4.091, 8.13, 23.696], [3.193, 8.127, 19.992], [2.946, 4.565, 20.06], [1.732, 8.324, 18.173], [10.63, 9.879, 23.322], [0.242, 4.895, 16.654], [4.385, 2.934, 19.562], [4.086, 1.137, 23.691], [3.107, 10.133, 18.029], [7.964, 1.132, 22.222], [5.89, 2.998, 18.138], [4.127, 6.38, 21.736], [3.542, 5.181, 17.675], [9.342, 8.133, 23.695], [3.521, 7.734, 17.314], [1.441, 8.91, 13.368], [4.083, 4.634, 23.696], [6.525, 4.63, 23.746], [4.121, 2.888, 21.736], [7.024, 4.628, 18.484], [5.38, 6.381, 23.322], [7.354, 8.013, 18.141], [2.715, 4.632, 22.22], [9.647, 2.829, 19.673], [10.166, 6.388, 19.834], [4.07, 6.187, 19.331], [6.846, 2.881, 21.932], [10.633, 6.381, 23.317], [5.443, 4.087, 15.673], [5.479, 1.081, 19.585], [8.194, 1.132, 19.983], [0.345, 8.304, 19.854], [9.372, 2.88, 21.738], [1.689, 4.385, 18.125], [1.647, 1.135, 18.539], [7.963, 4.632, 22.221], [4.288, 9.961, 19.71], [9.375, 9.88, 21.738], [1.277, 4.632, 23.743], [8.361, 2.96, 18.138], [9.564, 9.917, 19.586], [1.276, 1.13, 23.749], [6.532, 8.133, 23.747], [6.85, 9.88, 21.93], [5.376, 2.882, 23.32], [9.442, 6.49, 14.345], [0.507, 10.023, 18.027], [6.851, 6.382, 21.935], [5.383, 9.88, 23.32], [1.599, 9.882, 21.933], [4.126, 9.878, 21.739], [8.143, 8.274, 20.036], [9.376, 6.383, 21.735], [1.701, 0.974, 14.202], [2.718, 8.132, 22.222], [2.712, 1.132, 22.222], [2.961, 1.104, 20.144], [6.029, 6.419, 18.138], [1.602, 6.383, 21.928], [9.013, 6.638, 18.257], [10.626, 2.88, 23.322], [10.419, 2.692, 14.976], [7.968, 8.132, 22.223], [1.283, 8.13, 23.745], [0.339, 4.456, 19.748], [7.494, 8.838, 13.754], [8.183, 4.959, 16.669], [8.218, 7.884, 16.224], [8.219, 9.941, 17.942], [5.399, 7.632, 10.631], [7.777, 7.094, 13.715], [3.221, 5.925, 14.422], [3.387, 9.775, 15.151], [0.262, 1.111, 20.026], [2.945, 2.698, 18.147], [8.074, 10.032, 15.506], [0.4, 2.624, 17.941], [5.914, 0.209, 16.664], [3.372, 10.152, 12.517], [4.567, 6.067, 15.976], [8.07, 1.595, 16.248], [4.56, 9.347, 16.556], [8.998, 3.227, 16.094], [9.722, 6.488, 16.283], [2.22, 8.52, 11.412], [1.498, 6.381, 18.775], [8.258, 4.62, 20.091], [5.618, 8.094, 15.847], [0.572, 7.665, 16.61]]}, "notes_on_the_results": {"known_limit": "Where our DFT code holds a lanthanide's 4f shell in the core, it uses pslibrary's PAW files with an added f projector. That projector was set by agreement with VASP, so a repeat in VASP isn't wholly independent. "}, "run_times": ["melt and quench of 2 cells with the learned potential PET-MAD, 64 runs (168 atoms): 2,195 to 6,364 s each on 4 vCPUs (AMD EPYC, Intel Xeon).", "r²SCAN relaxation in our DFT code, 128 runs (168 atoms): 156 to 834 s each on 16 vCPUs (AMD EPYC, Intel Xeon).", "HSE06 single point in our DFT code, 4 runs (168 atoms): 662 to 961 s each on 16 vCPUs (AMD EPYC)."]}